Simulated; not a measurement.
{"formula": "Ag3ReCl7", "space_group": "Cm", "property": "magnetic ground state among collinear orders", "method": {"name": "r²SCAN+rVV10", "program": "dft", "known_error": "On insulators without a U in our tests, it told rightly whether a magnet has a net moment or is an antiferromagnet in 124 of 135, missed measured ordered moments by 0.4 μB on average, and gave an order to 9 of 22 that really have none. Its competing phases and elements may have used any of our builds. Put on one zero, their energies agreed within 0.13 meV per atom in nine of ten, but about one magnetic run in fifty ended in another state."}, "notes": ["The moments are spins alone, and a site's is that within a sphere whose radius is about 0.4 of its atom's shortest bond. That holds only a third to three quarters of a 4d or 5d ion's spin.", "A label such as Cl2 counts that element's sites, in the structure's order.", "The values with spin–orbit coupling rest on a further run, with no atom moved and the spins started along c. All the others leave it out.", "Without a U, the gap in r²SCAN+rVV10 of a compound with moments on an open d shell can be several times too narrow.", "With spin–orbit coupling a gap in r²SCAN+rVV10 is usually too narrow, so it needn't be nearer the real one than the gap without.", "The magnetic orders were compared without spin–orbit coupling, which is strong on Re, and can change which is lowest."], "caution": "Some of these results are doubtful; see the notes after them.", "structure": {"cell": {"a": 11.182, "b": 7.059, "c": 7.835, "beta": 121.66}, "sites": [["Ag", "2a", 0, 0, 0], ["Ag", "4b", -0.0482, 0.205, 0.4196], ["Re", "2a", 0.6024, 0, -0.1057], ["Cl", "2a", 0.1203, 0, 0.3684], ["Cl", "2a", 0.5772, 0, 0.167], ["Cl", "2a", 0.6293, 0, 0.6119], ["Cl", "4b", -0.0748, 0.2623, 0.7262], ["Cl", "4b", 0.2712, 0.2572, 0.038]], "relaxed_in": "r²SCAN+rVV10", "starting_structure": "a calculated one from the Alexandria database"}, "values": {"magnetic_order": "antiferromagnetic", "kind_of_order_is_decided_in_this_method": true, "net_moment_μB_per_formula_unit": 0.0, "site_moments_μB": {"Re": [1.71, -1.71], "Cl2": [0.1, -0.1], "Cl3": [0.03, -0.03], "Cl5": [0.05, -0.05]}, "with_spin_orbit": {"sizes_of_spin_moments_μB": {"Re": 1.67}}, "without_it_on_the_same_k_points": {"sizes_of_spin_moments_μB": {"Re": 1.71}}, "list_of_orders": [{"order": "the ground state's order (spins opposed in half of the Re–Re pairs at 6.61 Å and half at 7.69 Å)", "energy_meV_per_magnetic_atom": -11.9}, {"order": "spins opposed in all of the Re–Re pairs at 6.61 Å and all at 7.69 Å", "energy_meV_per_magnetic_atom": -6.9}, {"order": "spins opposed in none of the Re–Re pairs at 6.61 Å and all at 7.69 Å", "energy_meV_per_magnetic_atom": -6.6}, {"order": "spins opposed in all of the Re–Re pairs at 6.61 Å and none at 7.69 Å", "energy_meV_per_magnetic_atom": -3.7}, {"order": "parallel spins", "energy_meV_per_magnetic_atom": 0}]}, "ground_state": {"method": "r²SCAN+rVV10", "program": "dft", "energy_above_hull_meV_per_atom": 55}, "notes_on_the_results": {"notes": ["By their coarse meshes of k-points, the list's energies can be several meV off.", "The crystal's relaxation moved far from the starting structure.", "Spins are opposed in half of the Re–Re pairs at 6.61 Å and in all at 7.06 Å. The spins form alternating (1 1 −1) layers, 5.2 Å apart. With its spins parallel, the net moment is 3.00 μB per formula unit, which counts the spin outside the spheres too.", "This is the lowest state found from ten collinear starts. The list's distances and energies, per Re, are from rougher runs with fewer k-points, on the structure relaxed from parallel spins. With the full k-points, and relaxed only where that promised a gain, this state lies 11.8 meV per Re below parallel spins. Relaxing this order promised next to no gain, so its structure is the one to which the parallel start relaxed. The list leaves out the state without moments, which lies at +1273."]}}